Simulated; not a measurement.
{"formula": "Y4CPS2", "space_group": "P2/m", "property": "orbital make-up of the electronic states", "method": {"name": "r²SCAN, with Löwdin's projections of the states", "program": "our DFT code", "known_error": "In our tests on 61 crystals, our DFT code and VASP agreed within 0.05 eV on a centre and 1 point on a share nine times in ten, but another choice of orbitals often changes a share by 10 to 60% of itself, and typically moves a centre by 0.1 eV, or by 0.3 for an early metal's d and 0.7 for a metal's p."}, "notes": ["Our DFT code projects the states on free atoms' orbitals, made orthogonal by Löwdin's method, and our own script averages over energy, so counts and shares are approximate.", "A shell's centre is the mean energy of the middle 80% of its filled states, over all its element's atoms, and its marks are the means around their 10% and 90% points. Its count includes its share of the bonds, so a formally empty shell has one too.", "Energies are from the Fermi level, and states are counted down to −17 eV. A shell may have gaps between its marks, so its centre is a mean and needn't be a level. Weight in a distant band can pull a mark far out, and the centre too.", "Densities of states are of both spins, and are converged to about 5%, except beside narrow peaks and in dips. Those at the Fermi level are averaged over about 0.1 eV, so beside a steep edge they take in its tail.", "The rest of the states lies in shells that aren't named, such as most elements' outer s, or in no orbital, as between the atoms. Most metals' empty p shells aren't projected on, so their neighbours' counts and shares take in part of that weight.", "The d shell of Y is wide enough to take in part of the neighbours' states, so its weight in the filled states and at the Fermi level can be too high."], "structure": {"cell": {"a": 6.718, "b": 3.841, "c": 6.76, "beta": 109.03}, "sites": [["Y", "2m", 0.2372, 0, 0.7707], ["Y", "2n", 0.224, 0.5, 0.2205], ["C", "1a", 0, 0, 0], ["P", "1e", 0.5, 0.5, 0], ["S", "1f", 0, 0.5, 0.5], ["S", "1g", 0.5, 0, 0.5]], "relaxed_in": "r²SCAN", "starting_structure": "a calculated one from the Alexandria database"}, "values": {"filled_shells": {"Y 4d": {"electrons_per_atom": 2.0, "centre_eV": null, "lower_mark_eV": null, "upper_mark_eV": -1.1}, "C 2p": {"electrons_per_atom": 3.4, "centre_eV": -1.98, "lower_mark_eV": -2.8, "upper_mark_eV": -1.6}, "P 3p": {"electrons_per_atom": 3.9, "centre_eV": -3.19, "lower_mark_eV": -4.5, "upper_mark_eV": -2.3}, "S 3p": {"electrons_per_atom": 4.7, "centre_eV": -4.75, "lower_mark_eV": -5.8, "upper_mark_eV": -3.3}}, "states_at_the_fermi_level_per_eV_per_atom": 0.2, "mean_states_per_eV_per_atom_in_ranges_from_the_fermi_level": {"−1.5 to 0 eV": 0.097, "−0.3 to 0 eV": 0.18, "0 to 0.3 eV": 0.27, "0 to 1.5 eV": 0.32}, "shares_at_the_fermi_level_percent": {"Y 4d": 81, "S 3p": 6, "C 2p": 5, "P 3p": 4, "the rest": 5}, "states_at_the_fermi_level_per_eV_per_atom_of_its_element": {"Y 4d": 0.32, "C 2p": 0.073, "P 3p": 0.06, "S 3p": 0.048}}, "ground_state": {"method": "r²SCAN", "program": "our DFT code", "energy_above_hull_meV_per_atom": 29, "magnetic_order": "none"}, "notes_on_the_results": {"notes": ["Part of Y 4d lies far down, among the s bands, which pull its lower mark down to −10.2 eV, and can pull its centre too, which comes out at −3.77 eV, so neither is given as a value.", "Within 1.5 eV of the Fermi level the density of states, per eV and atom and averaged over about 0.1 eV, is highest (0.45) at the upper end of that range. Within 1.5 eV of the Fermi level it is lowest (0.013) at −1.20 eV."]}, "run_times": {"this_property": ["Our DFT code, r²SCAN single point with density of states (8 atoms, 324 k-points, 2,057-point k-mesh for the density of states): 23 s on 16 vCPUs (AMD EPYC)."]}}